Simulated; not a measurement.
{"formula": "KHF2", "space_group": "I4/mcm", "property": "the electronic and static permittivities, Born charges and optical vibrations at Γ", "method": {"name": "the dielectric response, starting from the crystal as relaxed in HSEsol", "program": "our DFT code", "run_in": "HSEsol", "as_run": ["Our DFT code calculated the response to a field and the vibrations at Γ by perturbation theory in HSEsol, for the relaxed crystal."], "by_quantity": ["birefringence: HSEsol, of the electrons alone, at long wavelengths; in size", "refractive index: HSEsol, of the electrons alone, at long wavelengths"], "in_general": "Perturbation theory gives the electronic permittivity and, except in most magnets, the Born charges. Where it can't take the ground state's functional, another stands in. Harmonic vibrations give the ions' part. Against measurements, r²SCAN's electronic permittivity was typically 5% off (HSE06's 2%), at worst 31% high or 66% low, and the top frequency 3%. Across 120 crystals, r²SCAN's static permittivity was typically 4% off below 20, and 21% above. Our DFT code gives the electrons' response and force constants. A repeat uses VASP. Our own scripts take slopes where runs give only forces or Berry phases, impose symmetry and sum rules, find the modes, and apply Gonze and Lee's formulas."}, "notes": ["Our DFT code calculated the response to a field and the vibrations at Γ by perturbation theory in HSEsol, for the relaxed crystal."], "structure": {"cell": {"a": 5.595, "c": 6.719}, "sites": [["K", "4a", 0, 0, 0.25], ["H", "4d", 0, 0.5, 0], ["F", "8h", 0.1428, 0.6428, 0]], "relaxed_in": "HSEsol", "starting_structure": "a measured one from the Crystallography Open Database"}, "values": {"electronic_permittivity": 1.85, "static_permittivity": 6.3, "refractive_index": 1.361, "birefringence": 0.023, "lowest_optical_vibration_at_Γ_in_cm⁻¹": 106, "highest_vibration_at_Γ_without_the_longitudinal_shift_in_cm⁻¹": 1494, "highest_vibration_at_Γ_with_the_longitudinal_shift_in_cm⁻¹": 1819}, "notes_on_the_results": {"notes": ["Electronic permittivity ε∞, with the ions held: 1.87 in the plane of a and b and 1.81 along c, with a mean of 1.85. Well below the gap and above the vibrations, the mean gives a refractive index of 1.361, and the birefringence is 0.023, with the lower index for a field along c.", "Born charges in e, as means over directions: K +1.16, H +0.93 (principal values +0.34, +0.39 and +2.06), F −1.05 (principal values −1.53, −0.85 and −0.77).", "Static permittivity, with the ions free and the cell held: 7.02 in the plane of a and b and 4.97 along c, with a mean of 6.34. Of the 4.49 that the ions add to the mean, 2.22 comes from the vibration at 136 cm⁻¹ (kinetic energy 63% F and 36% K), 1.03 from that at 151 cm⁻¹ (50% K and 49% F) and 0.53 from that at 176 cm⁻¹ (84% F and 14% K). The polar vibrations' mean frequency, weighted by what each adds and taken over inverse squares, is 156 cm⁻¹.", "Optical vibrations at Γ, without the longitudinal shift, in cm⁻¹: 106 (×2), 112, 136* (×2), 143 (×2), 144, 151*, 152, 176* (×2), 197, 657, 666, 1254* (×2), 1267*, 1319, 1494* (×2). Those marked * are infrared-active. The lowest one's kinetic energy is 59% K and 41% F, and the highest one's 98% H. With the field that a long polar wave brings, the highest frequency in any direction is 1819 cm⁻¹."]}, "run_times": {"this_calculation": ["Our DFT code, HSEsol DFPT Γ-point phonons with their ground state (8 atoms, 5×5×5 k-mesh): 3.6 min on 16 vCPUs (AMD EPYC).", "Our DFT code, HSEsol single point (8 atoms, 3×3×3 k-mesh): 6 s on 16 vCPUs (Intel Xeon).", "Our DFT code, HSEsol DFPT permittivity and Born charges with their ground state (8 atoms, 3×3×3 k-mesh): 26 s on 16 vCPUs (AMD EPYC).", "Together these used 67 vCPU-minutes."]}}